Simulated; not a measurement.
{"formula": "InSe3", "space_group": "P1", "property": "infrared spectrum", "method": {"name": "r²SCAN+rVV10, from the harmonic vibrations at Γ and the Born charges, with the response to a field in r²SCAN", "program": "dft", "known_error": "In our tests of r²SCAN on 200 measured infrared and Raman lines of 41 crystals, half of the frequencies were within 1.6% and nine in ten within 7%, soft ones worst, but no intensity was compared with a measurement."}, "notes": ["By symmetry, the optical modes are 21A, seen in both Raman and infrared spectra.", "Only a few kinds of bond are examined in naming a mode's motion, so it may also stretch others.", "The lines are at their harmonic, transverse frequencies. Stability away from Γ wasn't calculated. Intensities are areas, averaged over directions and for a mole of the formula as it's written. A relative one has the largest as 100. Only the main shares of the kinetic energy are given."], "caution": "The crystal's structure or ground state is in some doubt; see the notes after the results.", "values": {"infrared_active_lines": 21, "strongest_line_cm-1": 159, "its_intensity_km_per_mol": 84.5, "total_intensity_km_per_mol": 513, "highest_polar_longitudinal_frequency_cm-1": 263, "lines": [{"frequency_cm-1": 27, "symmetry": "A", "relative_intensity": 4, "raman_active": true, "kinetic_energy": "Se 91%"}, {"frequency_cm-1": 46, "symmetry": "A", "relative_intensity": 3, "raman_active": true, "kinetic_energy": "Se 57%, In 43%"}, {"frequency_cm-1": 48, "symmetry": "A", "relative_intensity": 1, "raman_active": true, "kinetic_energy": "Se 60%, In 40%"}, {"frequency_cm-1": 55, "symmetry": "A", "relative_intensity": 18, "raman_active": true, "kinetic_energy": "Se 70%, In 30%"}, {"frequency_cm-1": 58, "symmetry": "A", "relative_intensity": 4, "raman_active": true, "kinetic_energy": "Se 66%, In 34%"}, {"frequency_cm-1": 75, "symmetry": "A", "relative_intensity": 10, "raman_active": true, "kinetic_energy": "Se 89%"}, {"frequency_cm-1": 90, "symmetry": "A", "relative_intensity": 11, "raman_active": true, "kinetic_energy": "Se 62%, In 38%"}, {"frequency_cm-1": 93, "symmetry": "A", "relative_intensity": 7, "raman_active": true, "kinetic_energy": "Se 79%, In 21%"}, {"frequency_cm-1": 100, "symmetry": "A", "relative_intensity": 27, "raman_active": true, "kinetic_energy": "Se 95%"}, {"frequency_cm-1": 108, "symmetry": "A", "relative_intensity": 20, "raman_active": true, "kinetic_energy": "Se 94%"}, {"frequency_cm-1": 146, "symmetry": "A", "relative_intensity": 29, "raman_active": true, "kinetic_energy": "Se 78%, In 22%"}, {"frequency_cm-1": 159, "symmetry": "A", "relative_intensity": 100, "raman_active": true, "kinetic_energy": "Se 61%, In 39%"}, {"frequency_cm-1": 165, "symmetry": "A", "relative_intensity": 61, "raman_active": true, "kinetic_energy": "Se 77%, In 23%"}, {"frequency_cm-1": 170, "symmetry": "A", "relative_intensity": 21, "raman_active": true, "kinetic_energy": "Se 90%"}, {"frequency_cm-1": 174, "symmetry": "A", "relative_intensity": 72, "raman_active": true, "kinetic_energy": "Se 69%, In 31%"}, {"frequency_cm-1": 192, "symmetry": "A", "relative_intensity": 58, "raman_active": true, "kinetic_energy": "Se 60%, In 40%"}, {"frequency_cm-1": 208, "symmetry": "A", "relative_intensity": 59, "raman_active": true, "kinetic_energy": "Se 92%", "motion": "stretches Se–Se"}, {"frequency_cm-1": 215, "symmetry": "A", "relative_intensity": 38, "raman_active": true, "kinetic_energy": "Se 55%, In 45%"}, {"frequency_cm-1": 222, "symmetry": "A", "relative_intensity": 42, "raman_active": true, "kinetic_energy": "Se 56%, In 44%"}, {"frequency_cm-1": 253, "symmetry": "A", "relative_intensity": 8, "raman_active": true, "kinetic_energy": "Se 98%", "motion": "stretches Se–Se"}, {"frequency_cm-1": 262, "symmetry": "A", "relative_intensity": 14, "raman_active": true, "kinetic_energy": "Se 99%", "motion": "stretches Se–Se"}]}, "structure": {"cell": {"a": 3.958, "b": 7.091, "c": 8.586, "alpha": 71.81, "beta": 88.46, "gamma": 80.68}, "sites": [["In", "1a", 0, 0, 0], ["In", "1a", 0.4626, 0.276, 0.6024], ["Se", "1a", 0.033, 0.3248, 0.2339], ["Se", "1a", 0.3261, 0.5425, 0.3147], ["Se", "1a", 0.4531, 0.0375, 0.2218], ["Se", "1a", 0.5684, 0.7863, 0.912], ["Se", "1a", 0.5727, 0.9018, 0.621], ["Se", "1a", 0.9267, 0.3548, 0.7749]], "relaxed_in": "r²SCAN+rVV10", "starting_structure": "a calculated one from the Alexandria database"}, "ground_state": {"method": "r²SCAN+rVV10", "program": "dft", "energy_above_hull_meV_per_atom": 84, "magnetic_order": "none"}, "notes_on_the_results": {"notes": ["The Born charges, as means over directions and each element's atoms, are 2.87 for In and −0.96 for Se. A line's dipole needn't follow from the mean Born charges, since their principal values run from 1.50 to 3.94 for In and from −2.60 to 2.34 for Se.", "The remaining notes are on the crystal's structure and ground state.", "Another structure of this formula, one from Alexandria in space group P1 too but with its atoms arranged differently, lies 22 meV per atom below the crystal.", "In r²SCAN+rVV10, a gap as narrow as this crystal's is often half the real one, or less."]}, "run_times": {"this_property": ["r²SCAN+rVV10 finite-difference Γ-point phonons with their ground state (8 atoms, 192 k-points): 5.6 min on 16 vCPUs (AMD EPYC).", "r²SCAN DFPT permittivity and Born charges with their ground state (8 atoms, 192 k-points, 624-point k-mesh for the density and further k-points of its own for the field's response): 5.5 min on 16 vCPUs (AMD EPYC).", "Together these used 2.9 vCPU-hours."]}}